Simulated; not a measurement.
{"formula": "InSe2O5F", "space_group": "C222_1", "property": "electric field gradients and quadrupole couplings", "method": {"name": "r²SCAN", "program": "dft", "known_error": "In our tests on 74 crystals, 83 quadrupole couplings of various elements lay typically 10% from the measured ones, and within 25% four times in five, though small ones can be far off."}, "notes": ["The gradients are for atoms at rest. Vzz is the tensor's principal value of largest size. A coupling is the size of eQVzz/h, for the isotope's tabulated quadrupole moment Q (Stone, IAEA, INDC(NDS)-0833, 2021). A site's number counts its element's sites in the structure's order.", "Spin–orbit coupling is left out, which can move the gradients at and beside In. In our tests it moved some heavy elements' by next to nothing, and Bi's in Bi₂Se₃ by over half.", "The remaining notes are on the crystal's structure and ground state.", "The gap in r²SCAN is typically 20 to 30% too narrow, by our tests."], "values": {"sites": {"In": {"Vzz_1e21_V_per_m2": 7.0, "asymmetry": 0.24, "Vzz_axis": "towards a neighbouring F", "isotope": "115In", "quadrupole_coupling_size_MHz": 131, "highest_NQR_line_MHz": 21.7}, "Se1": {"Vzz_1e21_V_per_m2": -37.1, "asymmetry": 0.42}, "Se2": {"Vzz_1e21_V_per_m2": -39.8, "asymmetry": 0.38}, "O1": {"Vzz_1e21_V_per_m2": 14.3, "asymmetry": 0.32, "isotope": "17O", "quadrupole_coupling_size_MHz": 8.83, "highest_NQR_line_MHz": 2.6}, "O2": {"Vzz_1e21_V_per_m2": 14.5, "asymmetry": 0.34, "isotope": "17O", "quadrupole_coupling_size_MHz": 8.99, "highest_NQR_line_MHz": 2.64}, "O3": {"Vzz_1e21_V_per_m2": 17.1, "asymmetry": 0.52, "isotope": "17O", "quadrupole_coupling_size_MHz": 10.6, "highest_NQR_line_MHz": 3.04}, "O4": {"Vzz_1e21_V_per_m2": 14.3, "asymmetry": 0.31, "isotope": "17O", "quadrupole_coupling_size_MHz": 8.86, "highest_NQR_line_MHz": 2.61}, "O5": {"Vzz_1e21_V_per_m2": 14.0, "asymmetry": 0.19, "isotope": "17O", "quadrupole_coupling_size_MHz": 8.66, "highest_NQR_line_MHz": 2.58}, "F1": {"Vzz_1e21_V_per_m2": 11.4, "asymmetry": 0.12}, "F2": {"Vzz_1e21_V_per_m2": 9.88, "asymmetry": 0.24}}}, "structure": {"cell": {"a": 7.195, "b": 11.525, "c": 12.822}, "sites": [["In", "8c", 0.1434, 0.1046, 0.3779], ["Se", "8c", 0.0697, 0.2541, 0.6042], ["Se", "8c", 0.2047, 0.4665, 0.3496], ["O", "8c", 0.0169, 0.228, 0.4786], ["O", "8c", 0.0684, 0.0248, 0.8781], ["O", "8c", 0.1285, 0.4044, 0.5795], ["O", "8c", 0.1412, 0.2719, 0.8428], ["O", "8c", 0.1942, 0.4973, 0.2227], ["F", "4a", 0.7481, 0, 0], ["F", "4b", 0, 0.1816, 0.25]], "relaxed_in": "r²SCAN", "starting_structure": "a guess, made by putting other elements into another crystal's structure, and relaxing or resizing it with learned potentials"}, "ground_state": {"method": "r²SCAN", "program": "dft", "energy_above_hull_meV_per_atom": 0, "magnetic_order": "none"}, "notes_on_the_results": {"notes": ["By Löwdin's projections, In's p orbital along the axis of Vzz holds 0.31 electrons, and the two across it 0.40 each on average. These counts move charge from anions to cations, so they compare only between sites with like neighbours, and to about 0.03 electron. In our tests an imbalance of under 0.2 electron followed the gradient poorly."]}, "run_times": {"this_property": ["r²SCAN single point with electric field gradients (36 atoms, 96 k-points): 30 s on 16 vCPUs (AMD EPYC).", "r²SCAN single point (36 atoms, 96 k-points): 35 s on 16 vCPUs (AMD EPYC).", "Together these used 17 vCPU-minutes."]}}